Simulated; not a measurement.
{"formula": "Hf3VZn8", "space_group": "R3m", "property": "relaxed structure and formation energy", "method": {"name": "r²SCAN", "program": "dft", "known_error": "On magnetic metals in our tests, it missed measured formation enthalpies by 0.08 eV per atom and volumes by 2% on average. Its competing phases and elements may have used any of our builds. Put on one zero, their energies agreed within 0.13 meV per atom in nine of ten, but about one magnetic run in fifty ended in another state."}, "notes": ["A learned potential took the relaxation's first steps, and DFT finished it. No distortion of lower symmetry was looked for, except any that an order of spins or orbitals brings, so the crystal may be unstable against one.", "The values with spin–orbit coupling rest on a further run, with no atom moved and the spins started along c. All the others leave it out.", "The hull is built from a list of measured and predicted phases of these elements, in the same method. Most of those were relaxed by a learned potential and then loosely by DFT, which in a few left the potential's cell as it was.", "In our tests the cohesive energies of 22 transition metals missed by 0.4 eV per atom on average, and a compound carries its elements' errors in proportion.", "The states at the Fermi level are averaged over about 0.1 eV.", "A label such as Hf1 counts that element's sites, in the structure's order.", "The formation energy is relative to hcp Hf, bcc V and hcp Zn.", "Our list of phases has no other structure of this formula, so none was compared.", "r²SCAN can give a metal moments that are too large, or that the real one lacks, and can choose the wrong order."], "values": {"formation_energy_eV_per_atom": -0.256, "energy_above_hull_meV_per_atom": 3, "cohesive_energy_eV_per_atom": 3.22, "band_gap_eV": 0.0, "states_at_fermi_level_per_eV_per_atom": 0.32, "unenhanced_sommerfeld_coefficient_mJ_per_K2_per_mol_of_atoms": 0.76, "density_g_per_cm3": 9.85, "volume_Å3_per_atom": 15.58, "magnetic_order": "ferromagnetic", "kind_of_order_is_decided_in_this_method": true, "net_moment_μB_per_formula_unit": 1.37, "formation_energy_with_spin_orbit_eV_per_atom": -0.255, "band_gap_with_spin_orbit_eV": 0.0, "states_at_fermi_level_with_spin_orbit_per_eV_per_atom": 0.33, "dimensions_of_bonding": 3, "is_polar": true, "nearest_neighbours_Å": {"Zn–Zn": 2.54, "Hf–Zn": 2.94, "V–Zn": 2.97}, "neighbours": {"Hf1": "12 Zn (3 at 2.94, 3 at 2.97 and 6 at 3.01 Å), 3 V at 3.09 Å and 1 Hf at 3.18 Å", "Hf2": "12 Zn (3 at 2.98, 6 at 2.99 and 3 at 3.01 Å) and 4 Hf (3 at 3.15 and 1 at 3.18 Å)", "Hf3": "12 Zn (6 at 2.95, 3 at 3.00 and 3 at 3.07 Å), 1 V at 3.08 Å and 3 Hf at 3.15 Å", "V": "12 Zn (3 at 2.97, 3 at 2.98 and 6 at 2.99 Å) and 4 Hf (1 at 3.08 and 3 at 3.09 Å)", "Zn1": "6 Zn at 2.55 Å, 3 Hf at 2.97 Å and 3 V at 2.98 Å [icosahedron]", "Zn2": "6 Zn at 2.56 Å and 6 Hf (3 at 2.98 and 3 at 3.00 Å) [icosahedron]", "Zn3": "6 Zn (2 at 2.54, 3 at 2.55 and 1 at 2.56 Å), 1 V at 2.97 Å and 5 Hf (2 at 2.99, 2 at 3.01 and 1 at 3.07 Å) [icosahedron]", "Zn4": "6 Zn (2 at 2.54, 3 at 2.55 and 1 at 2.56 Å), 4 Hf (1 at 2.94, 2 at 2.95 and 1 at 3.01 Å) and 2 V at 2.99 Å [icosahedron]"}, "lowest_mixture_of_other_formulas": [{"formula": "HfZn2", "space_group": "Fd-3m", "share_of_atoms": 0.5, "formation_energy_eV_per_atom": -0.288, "structure_is_from": "the Materials Project"}, {"formula": "HfVZn4", "space_group": "F-43m", "share_of_atoms": 0.5, "formation_energy_eV_per_atom": -0.23, "structure_is_from": "Alexandria"}], "energy_above_that_mixture_meV_per_atom": 3}, "structure": {"cell": {"a": 5.084, "c": 25.059}, "sites": [["Hf", "3a", 0, 0, 0], ["Hf", "3a", 0, 0, 0.127], ["Hf", "3a", 0, 0, 0.5054], ["V", "3a", 0, 0, 0.6282], ["Zn", "3a", 0, 0, 0.3149], ["Zn", "3a", 0, 0, 0.815], ["Zn", "9b", 0.1669, 0.8331, 0.3978], ["Zn", "9b", 0.1669, 0.8331, 0.8985]], "relaxed_in": "r²SCAN", "before_relaxation": {"source": "a calculated one, made by putting other elements into a structure from the Materials Project or the Crystallography Open Database and relaxing it with the learned potential PET-OMat", "space_group": "R3m", "cell": {"a": 5.138, "c": 25.166}, "sites": [["Hf", "3a", 0, 0, 0], ["Hf", "3a", 0, 0, 0.1263], ["Hf", "3a", 0, 0, 0.5059], ["V", "3a", 0, 0, 0.6275], ["Zn", "3a", 0, 0, 0.3146], ["Zn", "3a", 0, 0, 0.8149], ["Zn", "9b", 0.1668, 0.8332, 0.3976], ["Zn", "9b", 0.1668, 0.8332, 0.8985]]}}, "run_times": {"relaxation_and_ground_state": ["The learned potential PET-OMat, first guess at the structure, which DFT may not use (12 atoms): 10 s on 4 vCPUs (AMD EPYC).", "r²SCAN single point, 6 runs: from 13 s (12 atoms, 256 k-points, light settings) to 89 s (24 atoms, 128 k-points, spin-polarised, light settings) on 4 vCPUs, summing to 4.1 min.", "r²SCAN single point, 3 runs (spin-polarised, light settings): from 5 s (24 atoms, 128 k-points) to 10 s (48 atoms, 64 k-points) on one H100 GPU, summing to 22 s.", "r²SCAN single point, 3 runs (spin-polarised): from 40 s (12 atoms, 500 k-points) to 4.2 min (48 atoms, 120 k-points) on 16 vCPUs, summing to 6.7 min.", "r²SCAN relaxation, 2 runs (spin-polarised, 5 steps): 22 s (12 atoms, 242 k-points) and 7.9 min (48 atoms, 60 k-points) on 16 vCPUs (AMD EPYC).", "r²SCAN relaxation, 2 runs (spin-polarised): 2.0 min (24 atoms, 121 k-points, 4 steps) and 2.1 min (12 atoms, 242 k-points, 5 steps) on 4 vCPUs (Intel Xeon).", "r²SCAN single point with band energies (12 atoms, 500 k-points, bands at 150 k-points, spin-polarised): 5 s on one H100 GPU.", "r²SCAN single point with density of states (12 atoms, 108 k-points, 864-point k-mesh for the density of states, spin-polarised): 18 s on 16 vCPUs (AMD EPYC).", "r²SCAN+SOC single point with density of states (12 atoms, 108 k-points, 864-point k-mesh for the density of states): 2.7 min on 16 vCPUs (AMD EPYC).", "Together these used 5.3 vCPU-hours and 26 s of an H100."]}}